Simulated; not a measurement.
{"formula": "Au2NiAl", "space_group": "P4/mmm", "property": "orbital make-up of the electronic states", "method": {"name": "r²SCAN, with Löwdin's projections of the states", "program": "our DFT code", "known_error": "In our tests on 61 crystals, our DFT code and VASP agreed within 0.05 eV on a centre and 1 point on a share nine times in ten, but another choice of orbitals often changes a share by 10 to 60% of itself, and typically moves a centre by 0.1 eV, or by 0.3 for an early metal's d and 0.7 for a metal's p."}, "notes": ["Our DFT code projects the states on free atoms' orbitals, made orthogonal by Löwdin's method, and our own script averages over energy, so counts and shares are approximate.", "A shell's centre is the mean energy of the middle 80% of its filled states, over all its element's atoms, and its marks are the means around their 10% and 90% points. Its count includes its share of the bonds, so a formally empty shell has one too.", "Energies are from the Fermi level, and states are counted down to −12 eV, or −17 for Al 3p. A shell may have gaps between its marks, so its centre is a mean and needn't be a level. Weight in a distant band can pull a mark far out, and the centre too.", "Densities of states are of both spins, and are converged to about 5%, except beside narrow peaks and in dips. Those at the Fermi level are averaged over about 0.1 eV, so beside a steep edge they take in its tail.", "The rest of the states lies in shells that aren't named, such as most elements' outer s, or in no orbital, as between the atoms. Most metals' empty p shells aren't projected on, so their neighbours' counts and shares take in part of that weight.", "These states are calculated without spin–orbit coupling, which would split Au 5d."], "values": {"filled_shells": {"Au 5d": {"electrons_per_atom": 9.6, "centre_eV": -5.6, "lower_mark_eV": -7.3, "upper_mark_eV": -3.4}, "Ni 3d": {"electrons_per_atom": 8.9, "centre_eV": -1.52, "lower_mark_eV": -3.3, "upper_mark_eV": -0.9}, "Al 3p": {"electrons_per_atom": 2.4, "centre_eV": -4.9, "lower_mark_eV": -8.5, "upper_mark_eV": -1.0}}, "states_at_the_fermi_level_per_eV_per_atom": 0.46, "mean_states_per_eV_per_atom_in_ranges_from_the_fermi_level": {"−1.5 to 0 eV": 0.92, "−0.3 to 0 eV": 0.32, "0 to 0.3 eV": 0.53, "0 to 1.5 eV": 0.34}, "shares_at_the_fermi_level_percent": {"Ni 3d": 47, "Al 3p": 24, "Au 5d": 14, "the rest": 15}, "states_at_the_fermi_level_per_eV_per_atom_of_its_element": {"Au 5d": 0.12, "Ni 3d": 0.86, "Al 3p": 0.44}}, "structure": {"cell": {"a": 4.034, "c": 3.62}, "sites": [["Au", "2e", 0, 0.5, 0.5], ["Ni", "1a", 0, 0, 0], ["Al", "1c", 0.5, 0.5, 0]], "relaxed_in": "r²SCAN", "starting_structure": "a calculated one from the Alexandria database"}, "ground_state": {"method": "r²SCAN", "program": "our DFT code", "energy_above_hull_meV_per_atom": 97, "magnetic_order": "none"}, "notes_on_the_results": {"notes": ["Within 1.5 eV of the Fermi level the density of states, per eV and atom and averaged over about 0.1 eV, is highest (3.31) at the lower end of that range. Within 1.5 eV of the Fermi level it is lowest (0.22) at the upper end of that range."]}, "run_times": {"this_property": ["Our DFT code, r²SCAN single point with density of states (4 atoms, 810 k-points, 4,608-point k-mesh for the density of states): 12 s on 4 vCPUs (AMD EPYC)."]}}